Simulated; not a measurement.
{"formula": "Rb4KF5", "space_group": "I4/m", "property": "effective masses", "method": {"name": "r²SCAN without spin–orbit coupling or phonons, as the bare bands' conductivity masses, averaged over each edge's carriers at 300 K", "program": "The DFT code and BoltzTraP2 26.3.1", "known_error": "We have no test on bands as narrow as its holes', whose masses depend strongly on the functional, and whose real carriers often hop as small polarons, while in our tests the electrons' masses of 12 semiconductors were 8% off HSE06's."}, "notes": ["A carrier's mass is the harmonic mean over directions.", "The distance to the next band is the least at one k-point, among the states within 0.1 eV of the edge.", "Coordinates of k are in the reciprocal axes of the conventional cell.", "The remaining notes are on the crystal's structure and ground state.", "The gap of a halide in r²SCAN is typically 25 to 35% too narrow, by our tests."], "structure": {"cell": {"a": 8.812, "c": 5.583}, "sites": [["Rb", "8h", 0.2011, 0.4017, 0], ["K", "2a", 0, 0, 0], ["F", "2b", 0, 0, 0.5], ["F", "8h", 0.0962, 0.7099, 0]], "relaxed_in": "r²SCAN", "starting_structure": "a calculated one, made by putting other elements into a structure from the Materials Project or the Crystallography Open Database and relaxing it with the learned potential PET-OMat"}, "values": {"electron_mass_mₑ": 0.5, "electron_density_of_states_mass_mₑ": 0.49, "effective_density_of_conduction_states_at_300_K_per_cm3": 8.7e+18, "conduction_bottom_at": "Γ", "distance_to_the_next_conduction_band_eV": 2.27, "hole_mass_mₑ": 5.9, "hole_masses_by_direction_mₑ": {"in the ab plane": 28, "along c": 2.3}, "hole_density_of_states_mass_mₑ": 17, "effective_density_of_valence_states_at_300_K_per_cm3": 1.8e+21, "valence_top_at": "zone-boundary point k = (1, 0, 0)", "distance_to_the_next_valence_band_eV": 0.0}, "ground_state": {"method": "r²SCAN", "program": "dft", "energy_above_hull_meV_per_atom": 5, "magnetic_order": "none"}, "run_times": {"this_property": ["r²SCAN single point with band energies (10 atoms, 45 k-points, bands at 42 k-points): 8 s on 4 vCPUs (AMD EPYC).", "r²SCAN single point with band energies, 4 runs (10 atoms, 45 k-points): from 8 s (bands at 243 k-points) to 10 s (bands at 320 k-points) on 16 vCPUs (AMD EPYC), summing to 36 s.", "BoltzTraP2, band interpolation and Boltzmann transport (10 atoms, 15 bands, 513 irreducible k-points): 8 s on 4 vCPUs (Intel Xeon).", "Together these used 11 vCPU-minutes."]}}